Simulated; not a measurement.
{"formula": "SrAgSn4", "space_group": "P2_1/m", "property": "electric field gradients and quadrupole couplings", "method": {"name": "r²SCAN", "program": "dft", "known_error": "In our tests on 74 crystals, 83 quadrupole couplings of various elements lay typically 10% from the measured ones, and within 25% four times in five, though small ones can be far off."}, "notes": ["The gradients are for atoms at rest. Vzz is the tensor's principal value of largest size. A coupling is the size of eQVzz/h, for the isotope's tabulated quadrupole moment Q (Stone, IAEA, INDC(NDS)-0833, 2021). A site's number counts its element's sites in the structure's order.", "Spin–orbit coupling is left out, which can move the gradients at and beside Sn. In our tests it moved some heavy elements' by next to nothing, and Bi's in Bi₂Se₃ by over half.", "The remaining notes are on the crystal's structure and ground state.", "r²SCAN puts grey tin, the reference for Sn, about 0.1 eV per atom too far below white tin, the metal (against the real difference in Mehl et al., arXiv:2010.07168). So a metal's formation energy can be about 0.1 eV too high for each Sn atom, as our fit to measured intermetallics also finds, with a wide scatter. That changes its energy above the hull only where elemental Sn is a competing phase."], "caution": "Some of these results are doubtful; see the notes after them.", "structure": {"cell": {"a": 4.784, "b": 7.285, "c": 9.698, "beta": 103.57}, "sites": [["Sr", "2e", 0.3837, 0.25, 0.7634], ["Ag", "2e", 0.7087, 0.25, 0.4325], ["Sn", "2a", 0, 0, 0], ["Sn", "2e", 0.5628, 0.25, 0.1295], ["Sn", "4f", 0.1769, 0.0442, 0.3634]], "relaxed_in": "r²SCAN", "starting_structure": "a calculated one from the Alexandria database"}, "values": {"sites": {"Sr": {"Vzz_1e21_V_per_m2": 1.25, "asymmetry": 0.08, "Vzz_axis": "towards a neighbouring Sn", "isotope": "87Sr", "quadrupole_coupling_size_MHz": 9.24, "highest_NQR_line_MHz": 1.54}, "Ag": {"Vzz_1e21_V_per_m2": 1.1, "asymmetry": 0.9}, "Sn1": {"Vzz_1e21_V_per_m2": 8.39, "asymmetry": 0.68}, "Sn2": {"Vzz_1e21_V_per_m2": 7.9, "asymmetry": 0.16}, "Sn3": {"Vzz_1e21_V_per_m2": 7.14, "asymmetry": 0.62}}}, "ground_state": {"method": "r²SCAN", "program": "dft", "energy_above_hull_meV_per_atom": 117, "magnetic_order": "none"}, "notes_on_the_results": {"notes": ["At Ag, Sn1, Sn2 and Sn3, a coarser mesh of k-points may change the gradient by up to a quarter, or by 0.04 × 10²¹ V/m² where it is small.", "Where the asymmetry is near 1, Vzz's sign and axis say little."]}, "run_times": {"this_property": ["r²SCAN single point with electric field gradients, 2 runs (12 atoms): 36 s (288 k-points) and 54 s (616 k-points) on 16 vCPUs (Intel Xeon)."]}}